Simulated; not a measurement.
{"formula": "Ni6SnSb", "space_group": "P4/mmm", "property": "orbital make-up of the electronic states", "method": {"name": "r²SCAN, with Löwdin's projections of the states", "program": "our DFT code", "known_error": "In our tests on 61 crystals, our DFT code and VASP agreed within 0.05 eV on a centre and 1 point on a share nine times in ten, but another choice of orbitals often changes a share by 10 to 60% of itself, and typically moves a centre by 0.1 eV, or by 0.3 for an early metal's d and 0.7 for a metal's p."}, "notes": ["Our DFT code projects the states on free atoms' orbitals, made orthogonal by Löwdin's method, and our own script averages over energy, so counts and shares are approximate.", "A shell's centre is the mean energy of the middle 80% of its filled states, over all its element's atoms, and its marks are the means around their 10% and 90% points. Its count includes its share of the bonds, so a formally empty shell has one too.", "Energies are from the Fermi level, and states are counted down to −12 eV, or −17 for Sn 5s, Sn 5p, Sb 5s and Sb 5p. A shell may have gaps between its marks, so its centre is a mean and needn't be a level. Weight in a distant band can pull a mark far out, and the centre too.", "Densities of states are of both spins, and are converged to about 5%, except beside narrow peaks and in dips. Those at the Fermi level are averaged over about 0.1 eV, so beside a steep edge they take in its tail.", "The rest of the states lies in shells that aren't named, such as most elements' outer s, or in no orbital, as between the atoms. Most metals' empty p shells aren't projected on, so their neighbours' counts and shares take in part of that weight.", "These states are calculated without spin–orbit coupling, which would split Sb 5p and Sn 5p."], "structure": {"cell": {"a": 3.688, "c": 7.379}, "sites": [["Ni", "1a", 0, 0, 0], ["Ni", "1b", 0, 0, 0.5], ["Ni", "4i", 0, 0.5, 0.2517], ["Sn", "1c", 0.5, 0.5, 0], ["Sb", "1d", 0.5, 0.5, 0.5]], "relaxed_in": "r²SCAN", "starting_structure": "a calculated one from the Open Quantum Materials Database"}, "values": {"filled_shells": {"Ni 3d": {"electrons_per_atom": 8.9, "centre_eV": -2.03, "lower_mark_eV": -3.8, "upper_mark_eV": -0.8}, "Sn 5s": {"electrons_per_atom": 1.5, "centre_eV": -8.82, "lower_mark_eV": -10.8, "upper_mark_eV": -3.5}, "Sn 5p": {"electrons_per_atom": 3.0, "centre_eV": -4.77, "lower_mark_eV": -7.5, "upper_mark_eV": -2.3}, "Sb 5s": {"electrons_per_atom": 1.6, "centre_eV": -11.1, "lower_mark_eV": -12.8, "upper_mark_eV": -4.5}, "Sb 5p": {"electrons_per_atom": 3.5, "centre_eV": -5.55, "lower_mark_eV": -7.7, "upper_mark_eV": -2.7}}, "states_at_the_fermi_level_per_eV_per_atom": 0.45, "mean_states_per_eV_per_atom_in_ranges_from_the_fermi_level": {"−1.5 to 0 eV": 1.8, "−0.3 to 0 eV": 0.31, "0 to 0.3 eV": 0.81, "0 to 1.5 eV": 0.47}, "shares_at_the_fermi_level_percent": {"Ni 3d": 79, "Sb 5p": 10, "Sn 5p": 7, "the rest": 4}, "states_at_the_fermi_level_per_eV_per_atom_of_its_element": {"Ni 3d": 0.47, "Sn 5s": 0.006, "Sn 5p": 0.24, "Sb 5s": 0.008, "Sb 5p": 0.35}}, "ground_state": {"method": "r²SCAN", "program": "our DFT code", "energy_above_hull_meV_per_atom": 13, "magnetic_order": "none"}, "notes_on_the_results": {"notes": ["Within 1.5 eV of the Fermi level the density of states, per eV and atom and averaged over about 0.1 eV, is highest (4.50) at −1.45 eV. It stays above half of that from −1.68 to −0.98 eV, which reaches beyond those 1.5 eV. Within 1.5 eV of the Fermi level it is lowest (0.27) at +1.20 eV."]}, "run_times": {"this_property": ["Our DFT code, r²SCAN single point with density of states (8 atoms, 500 k-points, 2,916-point k-mesh for the density of states): 15 s on 16 vCPUs (AMD EPYC)."]}}